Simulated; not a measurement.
{"formula": "La5Ni2Ga3", "space_group": "Cmcm", "property": "electric field gradients and quadrupole couplings", "method": {"name": "r²SCAN", "program": "our DFT code", "known_error": "In our tests on 74 crystals, 83 quadrupole couplings of various elements lay typically 10% from the measured ones, and within 25% four times in five, though small ones can be far off."}, "notes": ["The gradients are for atoms at rest. Vzz is the tensor's principal value of largest size. A coupling is the size of eQVzz/h, for the isotope's tabulated quadrupole moment Q (Stone, IAEA, INDC(NDS)-0833, 2021). A site's number counts its element's sites in the structure's order.", "The gradient at Ni is less sure than the known error says. In our repeats of gradients over 0.3 × 10²¹ V/m² that passed our other checks, our DFT code's and VASP's sizes differed by over a quarter at 17 of 48 sites of Ni and 12 of 44 of Ir, against 4% of all others.", "At La1, La2, La3 and Ni, a coarser mesh of k-points may change the gradient by up to a quarter, or by 0.04 × 10²¹ V/m² where it is small."], "caution": "Some of these results are doubtful; see the notes after them.", "structure": {"cell": {"a": 14.131, "b": 6.825, "c": 10.329}, "sites": [["La", "4c", 0, 0.1089, 0.25], ["La", "8e", 0.375, 0, 0], ["La", "8g", 0.2117, 0.7628, 0.25], ["Ni", "8f", 0, 0.1658, 0.5627], ["Ga", "4c", 0, 0.6096, 0.25], ["Ga", "8e", 0.149, 0, 0]], "relaxed_in": "r²SCAN", "starting_structure": "a guess, made by putting other elements into another crystal's structure, and relaxing or resizing it with learned potentials"}, "values": {"sites": {"La1": {"Vzz_1e21_V_per_m2": -6.88, "asymmetry": 0.28, "isotope": "139La", "quadrupole_coupling_size_MHz": 34.3, "highest_NQR_line_MHz": 7.29}, "La2": {"Vzz_1e21_V_per_m2": 9.4, "asymmetry": 1.0, "isotope": "139La", "quadrupole_coupling_size_MHz": 46.8, "highest_NQR_line_MHz": 8.96}, "La3": {"Vzz_1e21_V_per_m2": 13.4, "asymmetry": 0.92, "isotope": "139La", "quadrupole_coupling_size_MHz": 66.9, "highest_NQR_line_MHz": 13.0}, "Ni": {"Vzz_1e21_V_per_m2": 7.98, "asymmetry": 0.07, "isotope": "61Ni", "quadrupole_coupling_size_MHz": 31.3, "highest_NQR_line_MHz": 15.7}, "Ga1": {"Vzz_1e21_V_per_m2": -4.99, "asymmetry": 0.36, "Vzz_axis": "along c", "isotope": "69Ga", "quadrupole_coupling_size_MHz": 20.6, "highest_NQR_line_MHz": 10.5}, "Ga2": {"Vzz_1e21_V_per_m2": 3.84, "asymmetry": 0.71, "Vzz_axis": "at 83° to its shortest bond (to Ni)", "isotope": "69Ga", "quadrupole_coupling_size_MHz": 15.9, "highest_NQR_line_MHz": 8.57}}}, "ground_state": {"method": "r²SCAN", "program": "our DFT code", "energy_above_hull_meV_per_atom": 0, "magnetic_order": "none"}, "notes_on_the_results": {"notes": ["By Löwdin's projections, Ga1's p orbital along the axis of Vzz holds 0.85 electrons, and the two across it 0.79 each on average; Ga2's p orbital along the axis of Vzz holds 0.83 electrons, and the two across it 0.83 each on average. These counts move charge from anions to cations, so they compare only between sites with like neighbours, and to about 0.03 electron. In our tests an imbalance of under 0.2 electron followed the gradient poorly.", "Where the asymmetry is near 1, Vzz's sign and axis say little."]}, "run_times": {"this_property": ["Our DFT code, r²SCAN single point with electric field gradients, 2 runs (20 atoms): 22 s (192 k-points) and 37 s (480 k-points) on 16 vCPUs (AMD EPYC).", "Our DFT code, r²SCAN single point (20 atoms, 192 k-points): 89 s on 16 vCPUs (Intel Xeon).", "Together these used 39 vCPU-minutes."]}}